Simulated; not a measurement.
{"property": "migration barrier of a dopant or an impurity", "host": "HfZrO4", "host_structure": "ordered ferroelectric", "guest": "Ta", "defect": "interstitial Ta", "charge": 2, "unpaired_electrons": 1, "choice_of_charge": "A rough first look in r²SCAN tried the charges +5, +4, +3 and +2. This one was taken as the lowest of those over part of the gap. It needn't be the stable one at a given Fermi level.", "definition": "The highest point of the lowest path that was found on which the guest can travel without end in at least one direction, counted from the defect's lowest form (a form is a relaxed local minimum), at a fixed charge and spin. As for diffusion in equilibrium, the path needn't pass through that form, though a guest that starts there has to get out of it first. The guest may take a host atom's site while that atom stays beside it (within 3.3 Å for the lowest form, unless the path has a lower one, and about 4.7 Å on the way, or 0.3 Å more in the larger cell). It leaves out the energy to form the defect, and any trapping at others.", "method": "Plane-wave PAW DFT in our DFT code, on the host's r²SCAN lattice, with the supercell fixed and all atoms free. Forms were relaxed from many starts and joined by climbing-image elastic bands, in r²SCAN at 420 eV, in 96 sites with one mean-value k-point. The search then went on from its low forms and hops in 240 sites with the Γ point. In all it took 207 relaxations and 152 bands in r²SCAN. r²SCAN's barrier is from single points on the deciding structures, at 520 eV with one mean-value k-point. HSE06's adds to each of those the change from r²SCAN to HSE06 in the 96-site cell, where both relaxed the forms and the bands. HSE06 had no search of its own. The number of unpaired electrons was held, and a path on which it changes could be lower. A charged cell has a uniform background, and no correction, which would nearly cancel in a barrier. There is no zero-point, thermal, spin–orbit or added dispersion term.", "known_errors": "Against measured barriers of interstitials, r²SCAN missed 13 in covalent semiconductors, mostly silicon, by 0.11 eV on average (at worst 0.75 too low); 5 of H, Li and He in TiO₂, SnO₂ and In₂O₃ by 0.42 eV on average (at worst 1.15 too low); and 10 loosely measured ones, most in nitrides, by 0.43 eV on average (at worst 1.15 too low). HSE06 did about as well. None was of a halogen or in HfO₂, ZrO₂ or Al₂O₃, and a measured barrier can include trapping or be along a harder direction. The search can miss a lower form or path. A second one, with other random starts and twice the effort, moved 3 of 97 barriers by over 0.1 eV. VASP, on the same structures, came within 0.02 eV of 18 r²SCAN barriers of closed-shell defects in hosts with a gap, on average, and 0.11 at worst.", "migration_barrier_eV": {"r2SCAN": 2.38, "HSE06": 2.54}, "r2SCAN_barrier_is_for_travel": "along [0 0 1]", "directions": {"about": "These are r²SCAN's as relaxed, and those by extent count from form A. Directions and planes are in the conventional cell, and stand for their equivalents, which together may span more dimensions than one path does. All but the lowest had a lighter search, and so are upper bounds.", "r2SCAN_barriers_by_extent_of_travel_eV": {"along [0 0 1]": 2.37, "within the (0 1 0) plane": 2.42}}, "path": {"about": "Structures and energies here are r²SCAN's as relaxed, before the final single points, and energies count from form A. A letter stands for all of a form's copies by symmetry, and a hop may be taken either way. Up to five of the lowest forms are listed, with those on the path. Other atoms than those named may lie well off their sites.", "forms": {"A": {"r2SCAN_energy_eV": 0.0, "is": "Ta between the sites. Nearest to the guest are 7 O at 2.03 to 2.36 Å."}, "B": {"r2SCAN_energy_eV": 0.0, "is": "Ta between the sites. Nearest to the guest are 6 O at 2.01 to 2.25 Å."}, "C": {"r2SCAN_energy_eV": 0.25, "is": "Ta between the sites. Nearest to the guest are 7 O at 1.95 to 2.29 Å."}, "D": {"r2SCAN_energy_eV": 0.58, "is": "Ta 0.9 Å from a site of Hf, with a displaced Hf atom 2.6 Å from it. Nearest to the guest are 5 O at 1.94 to 2.22 Å."}, "E": {"r2SCAN_energy_eV": 0.69, "is": "Ta 0.9 Å from a site of Zr, with a displaced Zr atom 2.6 Å from it. Nearest to the guest are 5 O at 1.94 to 2.20 Å."}, "F": {"r2SCAN_energy_eV": 0.8, "is": "Ta on a site of Zr, with a displaced Zr atom 2.6 Å from it. Nearest to the guest are 7 O at 1.98 to 2.40 Å."}, "G": {"r2SCAN_energy_eV": 0.93, "is": "Ta 0.5 Å from a site of Zr, with a displaced Zr atom 2.5 Å from it. Nearest to the guest are 6 O at 1.99 to 2.12 Å."}, "H": {"r2SCAN_energy_eV": 1.97, "is": "Ta between the sites. Nearest to the guest are 5 O at 1.90 to 2.24 Å."}, "I": {"r2SCAN_energy_eV": 2.25, "is": "Ta between the sites. Nearest to the guest are 6 O at 2.04 to 2.22 Å and 1 Hf at 2.50 Å."}}, "hops": [{"hop": 1, "between": ["B", "A"], "largest_moves": "Ta by 3.4 Å", "r2SCAN_energies_along_it_eV": [0.0, 0.51, 2.19, 2.34, 2.27, 0.63, 0.21, 0.0]}, {"hop": 2, "between": ["B", "I"], "largest_moves": "Ta by 1.9 Å", "r2SCAN_energies_along_it_eV": [0.0, 0.08, 0.44, 1.28, 2.35, 2.25]}, {"hop": 3, "between": ["I", "H"], "largest_moves": "O by 0.8 Å and Ta by 0.5 Å", "r2SCAN_energies_along_it_eV": [2.25, 2.37, 2.23, 2.02, 1.97], "is_the_highest": true}, {"hop": 4, "between": ["H", "G"], "largest_moves": "Ta by 1.8 Å and Zr by 1.7 Å", "r2SCAN_energies_along_it_eV": [1.97, 2.25, 2.1, 1.96, 1.48, 1.14, 0.94, 0.93]}, {"hop": 5, "between": ["F", "G"], "largest_moves": "Zr by 0.8 Å, O by 0.7 Å and Ta by 0.4 Å", "r2SCAN_energies_along_it_eV": [0.8, 0.9, 0.99, 0.96, 0.93]}, {"hop": 6, "between": ["F", "E"], "largest_moves": "Zr by 2.8 Å and Ta by 0.8 Å", "r2SCAN_energies_along_it_eV": [0.8, 0.99, 0.97, 1.97, 2.2, 1.86, 1.1, 0.69]}, {"hop": 7, "between": ["C", "E"], "largest_moves": "Ta by 1.4 Å and Zr by 1.4 Å", "r2SCAN_energies_along_it_eV": [0.25, 0.83, 1.72, 1.73, 1.16, 0.98, 0.69]}, {"hop": 8, "between": ["B", "C"], "largest_moves": "Ta by 0.5 Å and Hf by 0.4 Å", "r2SCAN_energies_along_it_eV": [0.0, 0.03, 0.21, 0.27, 0.25]}], "a_sequence_of_hops_that_repeats": [1, 2, 3, 4, 5, 6, 7, 8, 1], "at_the_highest_saddle": "Nearest to the guest are 5 O at 1.96 to 2.18 Å."}, "r2SCAN_as_relaxed_by_sites_in_the_supercell_eV": {"96": 2.09, "240": 2.37, "96, for the larger cell's form and saddle": 2.15}, "structures": {"about": "The cells are the host's r²SCAN ones. The atoms are those within 4.5 Å of the guest, in Å from it, as r²SCAN relaxed them. The saddle needn't lie beside the lowest form.", "space_group": "Pc (7)", "conventional_cell_ang": [[5.079, 0.0, 0.0], [0.0, 5.051, 0.0], [-0.016, 0.0, 5.266]], "supercell_ang": [[10.173, -10.103, -5.266], [-10.173, -10.103, 5.266], [-5.046, -10.103, -10.531]], "lowest_form": ["Ta 0.00 0.00 0.00", "O -1.15 1.25 -1.11", "O -1.34 -1.20 1.08", "O 1.15 -1.17 1.38", "O 1.48 1.47 0.51", "O 1.15 -1.44 -1.20", "O -0.88 1.36 1.57", "O -1.31 -1.26 -1.50", "Zr 2.66 -0.16 -0.27", "O 1.58 0.89 -2.04", "Hf -0.07 -2.73 0.10", "Hf -0.18 2.79 -0.02", "Hf -0.11 -0.09 -2.82", "Zr -2.81 -0.10 -0.34", "Hf -0.15 -0.20 2.86", "O 1.62 0.86 3.22", "O -3.49 1.56 0.58", "O 1.71 -3.56 0.61", "O 1.14 3.59 -1.36", "O -0.92 1.54 -3.61", "O 3.74 -1.23 1.10", "O -0.88 -3.60 1.80", "Zr 2.36 2.54 2.33", "O -3.54 0.87 -2.09", "O -1.42 3.69 -1.60", "Zr 2.44 -2.56 2.38", "O 1.11 3.93 1.28", "O -3.95 -1.14 1.27", "O 1.16 -1.18 -3.98", "O -1.43 -1.57 3.76", "O 3.73 -1.50 -1.58", "O -1.44 3.94 1.11", "Zr -2.70 -2.54 2.33", "Zr -2.72 2.53 2.33", "O -0.93 -4.19 -0.91", "O 1.12 -1.52 3.98", "O -3.94 -1.55 -1.37", "O 4.29 0.92 -0.95"], "highest_saddle": ["Ta 0.00 0.00 0.00", "O 0.84 0.77 -1.60", "O -0.77 -1.79 -0.40", "O -1.61 1.25 -0.21", "O 0.75 1.75 1.00", "O 1.83 -1.13 0.36", "Hf 1.19 0.06 2.25", "Zr -2.12 -0.38 -1.46", "O -0.45 -1.28 2.35", "Hf 1.02 2.71 -0.87", "O -0.59 -1.25 -2.74", "Hf 0.97 -2.78 -0.97", "O -3.06 -1.23 0.31", "Zr -1.61 2.49 1.53", "Zr -1.68 -2.65 1.35", "O 3.00 1.67 -0.44", "O -2.50 0.82 2.25", "O 2.05 -1.62 -2.33", "Zr 3.34 -0.13 -1.29", "O 0.01 0.99 3.55", "O 0.19 -3.63 0.84", "Hf 0.92 -0.23 -3.64", "O -0.39 3.90 0.23", "O 3.13 0.74 2.29", "O -2.47 0.78 -3.10", "O 2.17 -1.56 3.12", "O -0.36 3.40 -2.43", "O 2.86 0.70 -3.15", "Zr -1.72 -0.22 3.97", "O -3.14 -1.85 -2.46", "Zr 3.35 -2.54 1.46", "O -2.96 -1.62 2.94"]}, "warnings_in_any_run_including_those_set_aside": {"cutoff_below_recommended": "The cutoff of 420 eV is below the recommended 500 eV.", "changed_orbitals": "An atom's p, d or f electrons moved to other orbitals or atoms between two SCF runs.", "changed_spin": "The magnetic moment of an atom or the cell changed by 0.1 Bohr magnetons between two SCF runs.", "lost_moment": "At image 4 and image 5 and image 6 and image 7: An atom or the cell lost its initial magnetic moment.", "changed_order": "The magnetic order differs from the initial order or from that of an earlier SCF run.", "neb_electronic_states": "The barrier may be based on energies from two different electronic states.", "barrier_in_doubt": "The path is highest at an end point, so it has no barrier, to the accuracy of force_tolerance.", "neb_end_point": "The last end point is at least 0.127 eV higher than another geometry on the same side of the energy maximum, so the barrier from this end point is underestimated."}, "run_times": ["a first look at one charge, with several r²SCAN relaxations side by side, in our DFT code (97 atoms): 1,071 s on 16 vCPUs (AMD EPYC).", "a stretch of the search, which is many r²SCAN relaxations and elastic bands, in our DFT code, 20 runs (97 to 241 atoms): 5,626 to 10,916 s each on 16 vCPUs (AMD EPYC).", "r²SCAN single point, in our DFT code, 2 runs (97 atoms): 25 to 26 s each on 16 vCPUs (AMD EPYC).", "r²SCAN single point, at the higher cutoff and on the finer mesh, in our DFT code, 6 runs (241 atoms): 204 to 236 s each on 16 vCPUs (AMD EPYC).", "relaxations in r²SCAN and then in HSE06, in our DFT code (97 atoms): 344 s on 16 vCPUs (AMD EPYC).", "elastic bands in r²SCAN and then in HSE06, with their ends' relaxations, in our DFT code, 5 runs (97 atoms): 2,129 to 3,485 s each on 16 vCPUs (AMD EPYC).", "elastic bands in r²SCAN and then in HSE06, with their ends' relaxations, in our DFT code, 2 runs (97 atoms): 2,481 to 3,278 s each on 32 vCPUs (AMD EPYC).", "HSE06 single point, in our DFT code (97 atoms): 202 s on 16 vCPUs (AMD EPYC)."]}